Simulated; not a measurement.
{"formula": "NaCuAlF6", "space_group": "P-31c", "property": "effective masses", "method": {"name": "r²SCAN without spin–orbit coupling or phonons, as the bare bands' conductivity masses, averaged over each edge's carriers at 300 K", "program": "The DFT code and BoltzTraP2 26.3.1"}, "notes": ["A carrier's mass is the harmonic mean over directions.", "The distance to the next band is the least at one k-point, among the states within 0.1 eV of the edge.", "The masses are averaged over magnetic domains.", "A density-of-states mass is that of one band with both spins which would hold as many carriers.", "The moments are held in their order, which a real crystal may have lost at 300 K. Another order, even of nearly the same energy, can halve or double a heavy mass.", "Values are capped at 50 mₑ. A heavier mass is only rough, and the interpolation's noise can make it far too light.", "Coordinates of k are in the reciprocal axes of the conventional cell.", "The remaining notes are on the crystal's structure and ground state.", "r²SCAN can choose the wrong magnetic order, or give one to a crystal that really has none."], "caution": "Some of these results are doubtful; see the notes after them.", "structure": {"cell": {"a": 5.092, "c": 9.593}, "sites": [["Na", "2b", 0, 0, 0], ["Cu", "2c", "1/3", "2/3", 0.25], ["Al", "2d", "2/3", "1/3", 0.25], ["F", "12i", 0.031, 0.3796, 0.644]], "relaxed_in": "r²SCAN", "starting_structure": "a calculated one from the Alexandria database"}, "values": {"electron_mass_mₑ": 31, "electron_masses_by_direction_mₑ": {"in the ab plane": 23, "along c": "over 50"}, "electron_density_of_states_mass_mₑ": 17, "effective_density_of_conduction_states_at_300_K_per_cm3": 1.7e+21, "conduction_bottom_at": "near k = (0.47, −0.23, 0.47)", "distance_to_the_next_conduction_band_of_its_spin_eV": 0.0, "distance_to_the_conduction_bottom_of_the_other_spin_eV": 3.81, "hole_mass_mₑ": 31, "hole_masses_by_direction_mₑ": {"in the ab plane": 21, "along c": "over 50"}, "hole_density_of_states_mass_mₑ": 17, "effective_density_of_valence_states_at_300_K_per_cm3": 1.7e+21, "valence_top_at": "Γ", "distance_to_the_next_valence_band_of_its_spin_eV": 0.0, "distance_to_the_valence_top_of_the_other_spin_eV": 0.7}, "ground_state": {"method": "r²SCAN", "program": "dft", "energy_above_hull_meV_per_atom": 25, "magnetic_order": "ferromagnetic", "kind_of_order_is_decided_in_this_method": false}, "notes_on_the_results": {"notes": ["Electrons, whose edge lies at a point near k = (0.47, −0.23, 0.47): 22.9 mₑ in the ab plane and 110 along c, with a harmonic mean of 31.1. Their density-of-states mass, that of one band with both spins which would hold as many carriers as all their valleys do, is 16.7 mₑ. At the edge's own wavevector, the next band of its spin lies 0.04 eV higher. Among the states within 0.1 eV of the edge, that vertical distance falls to zero. The other spin's edge lies about 3.81 eV higher.", "Holes, whose edge lies at Γ: 20.8 mₑ in the ab plane and 830 along c, with a harmonic mean of 30.8. Their density-of-states mass, that of one band with both spins which would hold as many carriers as all their valleys do, is 16.5 mₑ. Two bands of one spin meet at the edge, to within 5 meV. The other spin's edge lies about 0.70 eV lower.", "The gap of these bands, 1.11 eV, is well under HSE06's, 4.42, but HSE06 can overstate the gaps of such compounds, so either may be the nearer.", "The remaining notes are on the crystal's structure and ground state.", "The magnetic order is undecided, since the lowest states are too close to rank with confidence.", "A distortion to a lower symmetry strains the crystal by up to 2.1% and shifts atoms by up to 0.08 Å, which is averaged out in the structure that is given.", "Without a U, the gap in r²SCAN of a compound with moments on an open d shell can be several times too narrow."], "on_the_method": {"known_error": "We have no test on magnets or on bands as narrow as its electrons' and holes', whose masses depend strongly on the functional, and whose real carriers often hop as small polarons."}}, "run_times": {"this_property": ["r²SCAN single point with band energies, 5 runs (18 atoms, 180 k-points, spin-polarised): from 9 s (bands at 1 k-point) to 50 s (bands at 320 k-points) on 16 vCPUs, summing to 2.0 min.", "BoltzTraP2, band interpolation and Boltzmann transport (18 atoms, 4 bands, 90 irreducible k-points): 4 s on 4 vCPUs (Intel Xeon).", "Together these used 32 vCPU-minutes."]}}